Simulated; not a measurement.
{"formula": "Fe3Al2Si4", "space_group": "Cmcm", "property": "Seebeck coefficient against doping and temperature", "of": {"carriers": "holes"}, "method": {"name": "Boltzmann equation at a constant relaxation time, on r²SCAN's bands with spin–orbit coupling", "program": "The DFT code and BoltzTraP2 26.3.1", "known_error": "In our tests on six undoped semimetals at 300 K, it had the wrong sign in four, and missed the measured coefficients by 9 to 177 μV/K. In later tests with the DFT code on ScAs and WSi₂, whose bands overlap by over 1 eV, it had the right signs, and missed their small coefficients by up to 7 μV/K. Our only test on a doped crystal whose bands overlap by over 0.1 eV in r²SCAN was Cu₃SbSe₄, which is really a semiconductor, and there it missed measured coefficients by up to 340 μV/K."}, "notes": ["Each mass is that of one parabolic band with as many holes and the same conductivity or Seebeck coefficient. Those are of the holes alone, and count the undoped crystal's own among them. The Seebeck mass is null where no such band was found.", "While one sign of carrier conducts, the coefficient depends on how the relaxation time changes with energy, and not on its length. The second set of values has scattering in proportion to the density of states, which in doped crystals missed measurements by more, nearly always falling short, and sometimes had the wrong sign. Among undoped semimetals it had the measured sign in CoSi, NbP, NbAs, TaAs and ScAs, but on r²SCAN's bands not in Fe₂VAl.", "Doping only moves the Fermi level in the static crystal's bands, which is crude at 10²¹ per cm³. Phonon drag and polarons are left out, and whether the crystal can be so doped or so heated isn't calculated.", "The remaining notes are on the crystal's structure and ground state.", "r²SCAN puts the magnetic metals Cr, Fe and Co too low in energy beside many of their compounds, so one that has been made can seem unstable, most of all where that element is among its competing phases."], "caution": "Some of these results are doubtful; see the notes after them.", "values": {"net_doping_per_cm3": [1e+18, 1e+19, 1e+20, 1e+21], "seebeck_coefficient_microvolt_per_K": {"300 K": [0, 0, 0, 0], "600 K": [2, 2, 2, 1], "900 K": [5, 5, 5, 4]}, "seebeck_coefficient_with_scattering_by_density_of_states_microvolt_per_K": {"300 K": [-4, -4, -4, -4], "600 K": [3, 3, 2, -3], "900 K": [12, 12, 11, 2]}, "seebeck_coefficient_by_axis_microvolt_per_K": {"a": {"300 K": [-1, -1, -1, -1], "600 K": [1, 1, 1, 0], "900 K": [5, 5, 4, 2]}, "b": {"300 K": [14, 14, 14, 15], "600 K": [21, 22, 22, 27], "900 K": [23, 23, 25, 33]}, "c": {"300 K": [8, 8, 8, 10], "600 K": [7, 8, 9, 18], "900 K": [3, 3, 5, 19]}}, "conductivity_over_relaxation_time_1e18_per_ohm_m_s": {"300 K": [210, 210, 210, 210], "600 K": [210, 210, 210, 210], "900 K": [210, 210, 210, 210]}, "conductivity_over_relaxation_time_by_axis_1e18_per_ohm_m_s": {"a": {"300 K": [580, 580, 580, 580], "600 K": [580, 580, 580, 580], "900 K": [570, 570, 570, 570]}, "b": {"300 K": [22, 22, 23, 26], "600 K": [23, 23, 23, 26], "900 K": [25, 25, 25, 27]}, "c": {"300 K": [22, 22, 23, 25], "600 K": [23, 23, 24, 25], "900 K": [25, 25, 25, 27]}}, "undoped_seebeck_coefficient_microvolt_per_K": {"300 K": 0, "600 K": 2, "900 K": 5}, "undoped_seebeck_coefficient_with_scattering_by_density_of_states_microvolt_per_K": {"300 K": -4, "600 K": 3, "900 K": 12}, "undoped_seebeck_coefficient_by_axis_microvolt_per_K": {"a": {"300 K": -1, "600 K": 1, "900 K": 5}, "b": {"300 K": 14, "600 K": 21, "900 K": 23}, "c": {"300 K": 8, "600 K": 7, "900 K": 3}}, "undoped_conductivity_over_relaxation_time_1e18_per_ohm_m_s": {"300 K": 210, "600 K": 210, "900 K": 210}, "undoped_conductivity_over_relaxation_time_by_axis_1e18_per_ohm_m_s": {"a": {"300 K": 580, "600 K": 580, "900 K": 570}, "b": {"300 K": 22, "600 K": 23, "900 K": 25}, "c": {"300 K": 22, "600 K": 23, "900 K": 25}}, "undoped_carriers_of_each_sign_per_cm3": {"300 K": 7.9e+21, "600 K": 7.9e+21, "900 K": 7.8e+21}, "fermi_level_below_the_valence_band_top_eV": {"300 K": [0.62, 0.62, 0.63, 0.69], "600 K": [0.62, 0.62, 0.63, 0.69], "900 K": [0.63, 0.63, 0.63, 0.69]}, "conductivity_mass_in_electron_masses": {"300 K": [2.0, 2.0, 2.0, 2.2], "600 K": [2.0, 2.0, 2.1, 2.2], "900 K": [2.1, 2.1, 2.1, 2.2]}, "seebeck_mass_in_electron_masses": {"300 K": [null, null, null, null], "600 K": [0.41, 0.41, 0.39, 0.34], "900 K": [0.6, 0.6, 0.59, 0.49]}, "highest_power_factor_over_relaxation_time_1e10_W_per_m_K2_s": {"300 K": 0.0022, "600 K": 0.087, "900 K": 0.62}, "doping_at_that_power_factor_per_cm3": {"300 K": 1e+21, "600 K": 1e+17, "900 K": 1e+17}, "seebeck_coefficient_at_that_power_factor_microvolt_per_K": {"300 K": 0, "600 K": 2, "900 K": 5}, "overlap_of_these_bands_eV": 1.66}, "structure": {"cell": {"a": 3.626, "b": 12.121, "c": 9.977}, "sites": [["Fe", "4c", 0, 0.1471, 0.25], ["Fe", "8f", 0, 0.35, 0.1258], ["Al", "8f", 0, 0.4425, 0.6097], ["Si", "4c", 0, 0.7585, 0.25], ["Si", "4c", 0, 0.9539, 0.25], ["Si", "8f", 0, 0.1809, 0.0134]], "relaxed_in": "r²SCAN", "starting_structure": "a measured one from the Crystallography Open Database"}, "ground_state": {"method": "r²SCAN", "program": "dft", "energy_above_hull_meV_per_atom": 26, "magnetic_order": "none"}, "notes_on_the_results": {"notes": ["The undoped crystal's own electrons and holes change the coefficient by 10 μV/K or more up to 10²¹ per cm³ at 300 K, up to 10²¹ at 600 K and up to 10²¹ at 900 K, and the second set's often at heavier doping and lower temperature too. Those values hang on the overlap, and on giving electrons and holes the same relaxation time.", "The bands have an overlap of 1.66 eV, against an overlap of 1.62 eV without spin–orbit coupling. A narrow gap or an overlap can change much with the method, and these results with it.", "Within 0.3 eV of their top, the valence bands have maxima at a point near k = (0.04, 0.63, 0) (2 valleys), at a point near k = (0.11, 1, 0.33) (4 valleys, 0.06 eV lower) and at a point near k = (0.15, 0.96, 0.5) (2 valleys, 0.14 eV lower). Here k is in the reciprocal axes of the conventional cell. Valleys with a barrier of under 15 meV between them count as one.", "BoltzTraP2 interpolated the bands from 764 k-points that symmetry leaves distinct, and misses further points in and around the overlap by about 7 meV.", "If the real crystal has a gap, even HSE06 may leave it too narrow or closed, since the structure was relaxed without one, which can move the bonds that set it.", "The undoped values hang on the overlap, and the coefficient above all on the assumption that electrons and holes have the same relaxation time.", "The values without an axis are for grains of all orientations side by side. It can conduct under 5% as well along b and along c as it does at best, so the coefficient there is of little use, and a few carriers of the other sign can set it.", "The highest power factor is sought among the dopings of 10¹⁷ to 10²¹ per cm³ that give the coefficient the carriers' own sign, and leave the Fermi level within 0.5 eV of the overlap. At 300, 600 and 900 K it is still rising at one of those limits. At 300, 600 and 900 K its coefficient is under 100 μV/K in size, so the carriers' own conduction of heat would leave a poor thermoelectric."]}, "run_times": {"this_property": ["r²SCAN+SOC single point with band energies, 6 runs (18 atoms, 288 k-points): from 2.0 min (bands at 42 k-points) to 5.8 min (bands at 132 k-points) on 16 vCPUs, summing to 26 min.", "BoltzTraP2, band interpolation and Boltzmann transport (18 atoms, 25 bands, 764 irreducible k-points): 32 s on 4 vCPUs (AMD EPYC).", "BoltzTraP2, band interpolation and search for valleys (18 atoms, 25 bands, 764 irreducible k-points): 20 s on 4 vCPUs (AMD EPYC).", "Together these used 7.0 vCPU-hours."]}}